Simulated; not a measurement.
{"formula": "Ca2YW2O8(AsO4)", "space_group": "I4_1/a", "property": "electric field gradients and quadrupole couplings", "method": {"name": "r²SCAN", "program": "dft", "known_error": "In our tests on 74 crystals, 83 quadrupole couplings of various elements lay typically 10% from the measured ones, and within 25% four times in five, though small ones can be far off."}, "notes": ["The gradients are for atoms at rest. Vzz is the tensor's principal value of largest size. A coupling is the size of eQVzz/h, for the isotope's tabulated quadrupole moment Q (Stone, IAEA, INDC(NDS)-0833, 2021). A site's number counts its element's sites in the structure's order.", "Spin–orbit coupling is left out, which can move the gradients at and beside W. In our tests it moved some heavy elements' by next to nothing, and Bi's in Bi₂Se₃ by over half.", "We haven't compared a gradient at W with measurement, so the known error doesn't cover it.", "The remaining notes are on the crystal's structure and ground state.", "In a wide-gap oxide of Ti, V, Nb, Ta, Mo or W, the gap in r²SCAN is typically 0 to 15% below the measured edge of absorption, by our tests."], "structure": {"origin_choice": 2, "cell": {"a": 5.144, "c": 33.953}, "sites": [["Ca", "8e", 0, 0.25, 0.4591], ["Y", "4a", 0, 0.25, 0.125], ["W", "8e", 0, 0.25, 0.2978], ["As", "4b", 0, 0.25, 0.625], ["O", "16f", 0.1345, 0.0089, 0.2665], ["O", "16f", 0.1592, 0.474, 0.071], ["O", "16f", 0.1852, 0.0427, 0.5976]], "relaxed_in": "r²SCAN", "starting_structure": "a measured one from the Crystallography Open Database"}, "values": {"sites": {"Ca": {"Vzz_1e21_V_per_m2": -1.57, "asymmetry": 0.7, "isotope": "43Ca", "quadrupole_coupling_size_MHz": 1.55, "highest_NQR_line_MHz": 0.315}, "Y": {"Vzz_1e21_V_per_m2": -6.94, "asymmetry": 0.0}, "W": {"Vzz_1e21_V_per_m2": -32.6, "asymmetry": 0.62}, "As": {"Vzz_1e21_V_per_m2": 2.92, "asymmetry": 0.0, "Vzz_axis": "along c", "isotope": "75As", "quadrupole_coupling_size_MHz": 22.0, "highest_NQR_line_MHz": 11.0}, "O1": {"Vzz_1e21_V_per_m2": 1.96, "asymmetry": 0.45, "isotope": "17O", "quadrupole_coupling_size_MHz": 1.21, "highest_NQR_line_MHz": 0.35}, "O2": {"Vzz_1e21_V_per_m2": 3.4, "asymmetry": 0.37, "isotope": "17O", "quadrupole_coupling_size_MHz": 2.1, "highest_NQR_line_MHz": 0.615}, "O3": {"Vzz_1e21_V_per_m2": 12.9, "asymmetry": 0.09, "isotope": "17O", "quadrupole_coupling_size_MHz": 7.97, "highest_NQR_line_MHz": 2.39}}}, "ground_state": {"method": "r²SCAN", "program": "dft", "energy_above_hull_meV_per_atom": 0, "magnetic_order": "none"}, "notes_on_the_results": {"notes": ["By Löwdin's projections, As's p orbital along the axis of Vzz holds 0.66 electrons, and the two across it 0.66 each on average. These counts move charge from anions to cations, so they compare only between sites with like neighbours, and to about 0.03 electron. In our tests an imbalance of under 0.2 electron followed the gradient poorly."]}, "run_times": {"this_property": ["r²SCAN single point with electric field gradients (36 atoms, 100 k-points): 8 s on 16 vCPUs (AMD EPYC).", "r²SCAN single point (36 atoms, 100 k-points): 11 s on 16 vCPUs (AMD EPYC).", "Together these used 5.1 vCPU-minutes."]}}